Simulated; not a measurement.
{"formula": "Cu2GaAlSe2S2", "space_group": "C2", "property": "band gap", "method": {"name": "HSE06, without phonons or spin–orbit coupling, but for the values that name the coupling", "program": "dft", "known_error": "In our tests on 80 compounds of Cu or Ag, HSE06 missed the measured gap by 0.35 eV on average, and was usually too narrow."}, "values": {"band_gap_eV": 2.18, "gap_type": "direct", "valence_top_at": "Γ", "conduction_bottom_at": "Γ", "least_direct_gap_eV": 2.18, "band_gap_with_spin_orbit_eV": 2.17}, "structure": {"cell": {"a": 7.705, "b": 10.789, "c": 5.462, "beta": 135.11}, "sites": [["Cu", "2a", 0, 0, 0], ["Cu", "2b", 0, 0.2796, 0.5], ["Ga", "2a", 0, 0.5131, 0], ["Al", "2b", 0, 0.7712, 0.5], ["Se", "4c", 0.2441, 0.1417, 0.9971], ["S", "4c", 0.249, 0.8898, 0.5073]], "relaxed_in": "r²SCAN", "starting_structure": "a calculated one from the Materials Project"}, "ground_state": {"method": "r²SCAN", "program": "dft", "energy_above_hull_meV_per_atom": 30, "band_gap_eV": 1.34, "magnetic_order": "none"}, "notes_on_the_results": {"notes": ["The gap with spin–orbit coupling is HSE06's, less the 0.01 eV that the coupling takes from the gap in r²SCAN on this structure."]}, "run_times": {"this_property": ["HSE06 single point with band energies (8 atoms, 112 k-points, bands at 3 k-points): 2.2 min on 16 vCPUs (Intel Xeon).", "r²SCAN+SOC single point with band energies (8 atoms, 75 k-points, with a search for the band edges over many further k-points): 46 s on 16 vCPUs (AMD EPYC).", "Together these used 47 vCPU-minutes.", "Of these, the runs added for a study of the band edges with spin–orbit coupling (methods run: r²SCAN+SOC) used 12 vCPU-minutes.", "A calculation may also rest on runs that weren't added for it."]}}